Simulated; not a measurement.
{"property": "formation energy and charge levels of a defect in a 2D semiconductor or insulator", "host": "monolayer WSe₂ (2H)", "formula": "WSe2", "defect": "I on a site of Se", "symbol": "I_Se", "series": ["Atoms on a site of Se, in monolayer WSe₂, with what is put in changing", "Monolayers with I on the site of an anion, with the host changing", "I_Se in monolayer WSe₂, with the biaxial strain changing"], "method": "Plane-wave PAW DFT in our DFT code, on a free-standing monolayer that repeats only in its plane, with no symmetry and no vibrations. r²SCAN+rVV10 made 68 rough relaxations in a cell of 48 sites at one k-point, from different sites, remade bonds, random moves and net spins, and from the lowest neutral shapes among 120 relaxations in the learned potential PET-MAD and in another. r²SCAN+rVV10 relaxed the lowest few at each charge in the main cell of 108 sites at Γ, and HSE06, which has no dispersion here, relaxed the lowest few of those, and each charge's shape at the next. r²SCAN+rVV10 also tried HSE06's lowest. rev-vdW-DF2 relaxed only r²SCAN+rVV10's lowest, or failing that HSE06's. Each of these three functionals has its own lattice, which is held. Forces were brought under 0.025 eV/Å. The charges from −2 to +2 were tried. The screened hybrid is a single point on HSE06's structure. It is r²SCAN with a share of exact exchange that follows the sheet's calculated screening, from 6% at short range to 100% at long range. Spin–orbit coupling is only in the values that name it, which are single points with any moment along the normal. Each listed charge's lowest state in the main cell was tested by our DFT code's search for lower electronic states. A charged cell is corrected to a lone defect by our own form of the dielectric-slab correction (after Komsa and others, Phys. Rev. X 4, 031044), with r²SCAN+rVV10's static polarisabilities and the far atoms' potentials. The large cell has 243 sites.", "lab_check_and_known_error": "This kind missed its lab check for levels, sites and ionisation energies, and passed it for the type of doping. The levels were measured by tunnelling in Mo and W dichalcogenides on substrates, while these sheets are free, and are themselves uncertain by 0.1 to 0.35 eV. With spin–orbit shifts added, HSE06's one-electron levels missed 21 measured depths by 0.30 eV on average (14% of the gap, against a mark of 10%), mostly by being shallower, and ordered 87% of clearly different pairs rightly. Its charge transition levels missed 12 by 0.29 eV (15%), the screened hybrid's by 0.27 (14%), and both ordered only 55% rightly. HSE06 had the measured type of doping in 24 of 26 cases, and the site, shape or spin in 10 of 14, some of them measured on thicker crystals, and two hosts' ionisation energies missed by 3% on average. Before doubtful measurements were set aside those were 25 of 29, 10 of 15 and, for three hosts, 6%. No formation energy was checked against a measurement. In r²SCAN+rVV10, and mostly in Mo and W dichalcogenides, a cell about twice as large moved formation energies and levels by 0.02 eV on average (under 1% of the mean energy or gap), though a shallow carrier's can move by 0.2. In that functional VASP repeated 49 formation energies to 0.02 eV on average (0.7% of their mean size), and 99 levels to under 0.01 eV (0.3% of the gap). In 59 cases from across this kind, a search with three times the starts found an HSE06 state that was over 0.1 eV lower (4% of a typical gap) at 10 of 195 charges, by up to 0.85 eV, though at none in a Mo or W dichalcogenide.", "definitions": "A defect counts as named while its guests stay near their sites and no other atom leaves its own by most of a bond. Other defects of the same atoms, such as swaps, weren't searched in full. Charge transition levels are thermodynamic, between the lowest shapes and spins found at each charge, and include the weakly screened energy of charging a sheet in vacuum. Of the band gaps, only the screened hybrid's and G₀W₀'s have that energy too, so a level just beyond another method's edge (a negative depth) can be inside a free sheet's gap. The screened hybrid's depths can be a few tenths of an eV too large, as its gap is mostly wider than G₀W₀'s and lacks spin–orbit coupling. A substrate or a dielectric would narrow the gap, and make donors and acceptors shallower. A carrier spreads over the cell if its mean weight on the outer half of the atoms is over 60% of that on all. A charge that is only such a carrier isn't counted, and a method that doesn't hold a charge has no value for its levels. A defect that is positive at mid-gap acts as a donor, and one that is negative as an acceptor, while a neutral one may still be a deep trap. There two charges are given where a level lies within 0.1 eV, and a neutral defect's spread carrier counts as given up. The screening length is 2π times the in-plane polarisability. One-electron levels are Kohn–Sham eigenvalues above that method's valence band, aligned by the far atoms with no charge correction. They're among the ten bands on either side of the last filled one, less those that spread over the cell. Without spin or spin–orbit coupling each holds two electrons. HSE06's solid reservoirs have r²SCAN+rVV10's cells, which are scaled to its own minimum unless they hold layers, chains or molecules. In a limit that is rich in one of the host's elements, the monolayer sets the other's, and no further compound is considered. A method in which the monolayer is unstable against its elements has no such limits. Heights count from the bent sheet, and nearest atoms are in Å from the defect's middle, with z along the normal. Moments are Hirshfeld's. A small v is a vacancy.", "notes": ["I_Se(-1) has another spin within 0.05 eV in HSE06, so its spin is undecided.", "At the charge +2, r²SCAN+rVV10 didn't hold a further hole at the defect.", "At the charge -2, HSE06 didn't hold a further electron at the defect."], "host_values": {"lattice_constants_Å": {"HSE06": [3.287], "r²SCAN+rVV10": [3.299], "rev-vdW-DF2": [3.304]}, "bonds_in_HSE06_Å": {"W–Se": [2.52]}, "band_gap_eV": {"HSE06": 2.08, "screened hybrid": 2.58, "r²SCAN+rVV10": 1.7, "rev-vdW-DF2": 1.6, "r²SCAN+rVV10 with spin–orbit coupling": 1.41, "G₀W₀ from r²SCAN, on HSE06's structure": 2.35}, "valence_band_from_the_vacuum_eV": {"HSE06": -5.47, "screened hybrid": -5.77, "r²SCAN+rVV10": -5.34, "rev-vdW-DF2": -5.31, "r²SCAN+rVV10 with spin–orbit coupling": -5.09}, "static_screening_length_in_r²SCAN+rVV10_Å": 44.1, "formation_energy_eV_per_formula_unit": {"HSE06": -1.94, "r²SCAN+rVV10": -1.62, "rev-vdW-DF2": -1.48}}, "formation_energy_when_neutral_eV": {"from solid I (Cmce) and solid Se (P3_121)": {"HSE06": 2.54, "r²SCAN+rVV10": 2.49, "rev-vdW-DF2": 2.36, "r²SCAN+rVV10 in the large cell": 2.49}, "on the two limits": "They are lower bounds, since a guest's own compounds with the host's elements may form first, which can raise them by several eV.", "W-rich, with I from solid I (Cmce)": {"HSE06": 1.57, "r²SCAN+rVV10": 1.68, "rev-vdW-DF2": 1.62}, "Se-rich, with I from solid I (Cmce)": {"HSE06": 2.54, "r²SCAN+rVV10": 2.49, "rev-vdW-DF2": 2.36}}, "charge_with_the_Fermi_level_at_mid_gap": {"HSE06": "+1", "screened hybrid": "+1", "r²SCAN+rVV10": "+1", "rev-vdW-DF2": "+1"}, "charges_stable_within_the_gap": {"HSE06": [1, 0], "screened hybrid": [1, 0, -1]}, "charge_transition_levels": [{"transition": "(+1/0)", "from_the_vacuum_eV": {"HSE06": -4.19, "screened hybrid": -4.24, "r²SCAN+rVV10": -4.26, "rev-vdW-DF2": -4.32, "r²SCAN+rVV10 with spin–orbit coupling": -4.26, "r²SCAN+rVV10 in the large cell": -4.25}, "above_the_valence_band_eV": {"HSE06": 1.29, "screened hybrid": 1.52, "r²SCAN+rVV10": 1.09, "rev-vdW-DF2": 0.99, "r²SCAN+rVV10 with spin–orbit coupling": 0.83, "r²SCAN+rVV10 in the large cell": 1.09}, "below_the_conduction_band_eV": {"HSE06": 0.79, "screened hybrid": 1.05, "r²SCAN+rVV10": 0.62, "rev-vdW-DF2": 0.6, "r²SCAN+rVV10 with spin–orbit coupling": 0.58, "r²SCAN+rVV10 in the large cell": 0.61}}, {"transition": "(0/-1)", "from_the_vacuum_eV": {"HSE06": -3.36, "screened hybrid": -3.43, "r²SCAN+rVV10": -3.47, "rev-vdW-DF2": -3.56, "r²SCAN+rVV10 with spin–orbit coupling": -3.47, "r²SCAN+rVV10 in the large cell": -3.45}, "above_the_valence_band_eV": {"HSE06": 2.12, "screened hybrid": 2.34, "r²SCAN+rVV10": 1.87, "rev-vdW-DF2": 1.76, "r²SCAN+rVV10 with spin–orbit coupling": 1.62, "r²SCAN+rVV10 in the large cell": 1.89}, "below_the_conduction_band_eV": {"HSE06": -0.04, "screened hybrid": 0.24, "r²SCAN+rVV10": -0.17, "rev-vdW-DF2": -0.16, "r²SCAN+rVV10 with spin–orbit coupling": -0.2, "r²SCAN+rVV10 in the large cell": -0.19}}], "agreement_of_the_methods": "HSE06, r²SCAN+rVV10 and rev-vdW-DF2 agree on the sign of the formation energy from the elements, and span 0.18 eV, or 7% of the largest. HSE06, screened hybrid, r²SCAN+rVV10 and rev-vdW-DF2 agree on its charge at mid-gap. From the vacuum, the 4 functionals' (+1/0) levels span 0.13 eV, or 6% of HSE06's gap. From the vacuum, the 4 functionals' (0/-1) levels span 0.20 eV, or 10% of HSE06's gap.", "states": [{"charge": 1, "method": "HSE06", "net_spin_μB": 0, "structure": "One I lies 0.29 Å outwards from a site of Se, with 3 W at 2.73 Å.", "Bader_charges_e": ["I -0.21"], "one_electron_levels_in_the_gap_eV": {"HSE06": ["1.93 (×2): empty, 63% on W, 28% on Se, 9% on I"], "r²SCAN+rVV10 with spin–orbit coupling": ["1.21 (×2): empty", "1.29 (×2): empty"]}, "charge_correction_eV": 0.77, "nearest_atoms": ["I 0.00 0.00 2.00", "W 0.00 -1.94 0.08", "W -1.68 0.97 0.08", "W 1.68 0.97 0.08", "Se 0.00 0.00 -1.52", "Se 3.35 0.00 1.71", "Se -1.67 2.90 1.71", "Se 1.68 -2.90 1.71", "Se 1.67 2.90 1.71", "Se -3.35 0.00 1.71", "Se -1.67 -2.90 1.71"]}, {"charge": 0, "method": "HSE06", "net_spin_μB": 1, "structure": "One I lies 0.47 Å outwards and 0.11 Å sideways from a site of Se, with 3 W at 2.79 (×2) and 3.03 Å.", "largest_moments_μB": ["W 0.59", "I 0.14", "W 0.10", "W 0.10", "W -0.05", "W -0.05"], "Bader_charges_e": ["I -0.29"], "one_electron_levels_in_the_gap_eV": {"HSE06": ["1.11: up, filled, 59% on W, 25% on Se, 16% on I", "2.01: up, empty, 68% on W, 26% on Se, 6% on I"], "r²SCAN+rVV10 with spin–orbit coupling": ["0.99: filled", "1.34: empty", "1.37: empty"]}, "nearest_atoms": ["I 0.00 0.00 2.17", "W -1.66 0.86 0.10", "W 1.66 0.86 0.10", "W 0.00 -2.09 -0.03", "Se 0.00 -0.10 -1.53", "Se 1.67 2.79 1.72", "Se -1.67 2.79 1.72", "Se 1.64 -2.99 1.67", "Se -1.64 -2.99 1.67", "Se 3.34 -0.12 1.71", "Se -3.34 -0.12 1.71"]}, {"charge": -1, "method": "HSE06", "net_spin_μB": 2, "structure": "One I lies 0.55 Å outwards from a site of Se, with 3 W at 2.96 (×2) and 2.97 Å.", "largest_moments_μB": ["W 0.55", "W 0.54", "W 0.53", "I 0.22", "W -0.10", "W -0.10", "W -0.10"], "Bader_charges_e": ["I -0.36"], "one_electron_levels_in_the_gap_eV": {"HSE06": ["1.40 (×2): up, filled, 60% on W, 26% on Se, 14% on I"], "r²SCAN+rVV10 with spin–orbit coupling": ["1.12: filled", "1.20: filled"]}, "charge_correction_eV": 0.75, "nearest_atoms": ["I 0.00 0.00 2.24", "W 1.71 0.98 0.04", "W -1.72 0.98 0.03", "W -0.01 -1.98 0.03", "Se 0.00 -0.01 -1.53", "Se 1.65 -2.89 1.70", "Se -1.66 -2.89 1.70", "Se -1.67 2.87 1.70", "Se 1.66 2.87 1.70", "Se -3.33 0.00 1.70", "Se 3.32 0.00 1.70"], "next_states_found": [{"higher_by_eV": {"HSE06": 0.05}, "net_spin_μB": 0, "structure": "One I lies 0.89 Å outwards and 0.27 Å sideways from a site of Se, with 3 W at 2.92 (×2) and 3.44 Å."}, {"higher_by_eV": {"HSE06": 0.05}, "net_spin_μB": 0, "structure": "One I lies 0.90 Å outwards and 0.23 Å sideways from a site of Se, with 3 W at 2.92 and 3.34 (×2) Å. Its moments are opposed (a broken-symmetry state), so this isn't a true gap between multiplets."}]}], "run_times": ["r²SCAN+rVV10 single point in our DFT code (48 atoms): 18 s on 4 vCPUs (AMD EPYC).", "r²SCAN+rVV10 rough relaxations of the search, up to eight in turn, in our DFT code, 20 runs (48 atoms): 36 to 4,816 s each on 4 vCPUs (AMD EPYC, Intel Xeon).", "relaxations with a learned potential, and not DFT (48 atoms): 8 s on one shared H100.", "relaxations with the learned potential PET-MAD, and not DFT (48 atoms): 108 s on 16 vCPUs (AMD EPYC).", "r²SCAN+rVV10 single point in our DFT code, 5 runs (108 atoms): 36 to 80 s each on 16 vCPUs (AMD EPYC).", "r²SCAN+rVV10 relaxation in our DFT code, 9 runs (108 atoms): 82 to 587 s each on 16 vCPUs (AMD EPYC, Intel Xeon).", "HSE06 single point in our DFT code (108 atoms): 14 s on one H200.", "HSE06 relaxation in our DFT code, 7 runs (108 atoms): 12 to 30 s each on one H100.", "HSE06 relaxation in our DFT code, 3 runs (108 atoms): 15 to 24 s each on one H200.", "HSE06 search for a lower electronic state in our DFT code, 3 runs (108 atoms): 46 to 99 s each on one H100.", "r²SCAN+rVV10 search for a lower electronic state in our DFT code, 4 runs (108 atoms): 367 to 1,403 s each on 16 vCPUs (AMD EPYC, Intel Xeon).", "screened hybrid single point in our DFT code (108 atoms): 24 s on one H100.", "screened hybrid single point with a search for a lower electronic state in our DFT code (108 atoms): 41 s on one H100.", "rev-vdW-DF2 single point in our DFT code (108 atoms): 27 s on 16 vCPUs (AMD EPYC).", "rev-vdW-DF2 relaxation with a search for a lower electronic state in our DFT code, 3 runs (108 atoms): 81 to 287 s each on 16 vCPUs (AMD EPYC).", "r²SCAN+rVV10 spin–orbit single point in our DFT code (108 atoms): 14 s on one H100.", "r²SCAN+rVV10 spin–orbit single point with a search for a lower electronic state in our DFT code (108 atoms): 19 s on one H200.", "r²SCAN+rVV10 single point in our DFT code (243 atoms): 13 s on one H200.", "r²SCAN+rVV10 relaxation in our DFT code, 2 runs (243 atoms): 19 to 28 s each on one H200.", "screened hybrid single point with a search for a lower electronic state in our DFT code, 2 runs (108 atoms): 99 to 128 s each on one H200.", "r²SCAN+rVV10 spin–orbit single point with a search for a lower electronic state in our DFT code, 2 runs (108 atoms): 44 to 60 s each on one H100.", "HSE06 search for a lower electronic state in our DFT code (108 atoms): 49 s on one H200.", "r²SCAN+rVV10 relaxation in our DFT code (243 atoms): 32 s on one H100."]}